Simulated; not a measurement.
{"formula": "AgCo(SeO4)2", "space_group": "C2/m", "property": "refractive index and optical absorption", "method": {"name": "r²SCAN+U by independent particles, moved to HSE06's gap, without excitons, local fields, phonons or spin–orbit coupling", "program": "dft", "known_error": "We have no test on magnets, and in our tests on 54 other crystals with direct gaps over 1.2 eV, it missed the refractive index measured below the gap by 3% on average."}, "notes": ["HSE06 can hold up moments and open a false gap in a compound that is really a metal, as many with one d electron or a mixed valence are.", "The onsets share the error of HSE06's gap. In our tests on 44 magnetic insulators of 3d metals, HSE06 missed the measured gap, mostly an edge of absorption, by 0.7 eV on average, and was usually too wide.", "The remaining notes are on the crystal's structure and ground state.", "r²SCAN+U can choose the wrong magnetic order, or give one to a crystal that really has none."], "caution": "Some of these results are doubtful; see the notes after them.", "values": {"refractive_index_at_long_wavelengths": 2.32, "electronic_permittivity": 5.37, "refractive_index_at_589_nm": 1.84, "refractive_index_at_589_nm_by_polarisation": {"nearly perpendicular to the ab plane": 1.35, "along b": 1.86, "at 5° from a": 2.26}, "birefringence_at_long_wavelengths": 0.43, "birefringence_at_589_nm": 0.911, "abbe_number": null, "onset_of_direct_absorption_at_1_per_μm_eV": 1.23, "onset_above_band_gap_eV": 0.22, "onset_of_direct_absorption_at_10_per_μm_eV": 1.31, "direct_absorption_at_589_nm_per_μm": 14, "efficiency_of_an_ideal_solar_cell_0.5_μm_thick_by_direct_absorption_percent": 25.4}, "structure": {"cell": {"a": 8.235, "b": 5.525, "c": 7.002, "beta": 92.13}, "sites": [["Ag", "2a", 0, 0, 0], ["Co", "2c", 0, 0, 0.5], ["Se", "4i", 0.3514, 0, 0.2698], ["O", "4i", 0.2392, 0, 0.4572], ["O", "4i", 0.2542, 0, 0.0595], ["O", "8j", 0.0306, 0.2556, 0.7232]], "relaxed_in": "r²SCAN+U (U = 2.3 eV on Co)", "starting_structure": "a calculated one, made by putting other elements into a structure from the Materials Project or the Crystallography Open Database and relaxing it with the learned potential PET-OMat"}, "ground_state": {"method": "r²SCAN+U", "program": "dft", "energy_above_hull_meV_per_atom": 4, "magnetic_order": "antiferromagnetic"}, "notes_on_the_results": {"notes": ["Every transition is moved up by 0.68 eV, which makes the least direct gap 1.20 eV, as in HSE06. The band gap in HSE06 is 1.01 eV, and without phonons nothing is absorbed between the two.", "The transition across r²SCAN+U's least direct gap is weak: its Kane energy 2|p|²/m is 0.07 eV, as a mean over polarisations. That is summed over the 2 transitions within about 0.03 eV of the lowest. No transition at that point up to 3.0 eV higher has a mean Kane energy of 1 eV.", "The polarisations' onsets lie close together: their spread, from where one reaches 1 per μm to where all do, is 0.07 eV.", "Up to 8 eV, the mean ε₂, smoothed, has peaks of 5.8 at 1.5 eV, 2.1 at 2.9 eV and 2.2 at 6.0 eV.", "Light of 589 nm lies above the direct gap, so the index there is the real part of a complex one, which we haven't tested and which can change fast with the wavelength. The mean index rises by 0.0251 from 656 to 486 nm, for an Abbe number of 33.4, which doesn't count, since the crystal absorbs at or near those wavelengths.", "Sunlight (AM1.5G) offers 47.9 mA/cm² above the band gap of 1.01 eV, of which a film 500 nm thick on a mirror, with no reflection at its front, absorbs 38.9 by direct transitions. With only the radiative loss of a perfect absorber with that gap, a film's efficiency would be 25.4%. That is as uncertain as the absorption near the edge.", "The shift exceeds the gap that it corrects, so the strength of the absorption near the edge is uncertain. Where that absorption is strong, the index is uncertain too, even at long wavelengths. In a magnet one shift for all transitions is crude, and those within an ion's own shell, which colour many such crystals, are missing.", "The remaining notes are on the crystal's structure and ground state.", "The crystal has moments on Ag, which has no U, and in our tests on such compounds the gap in r²SCAN+U was typically a third of HSE06's."]}, "run_times": {"this_property": ["HSE06 single point with band energies (24 atoms, 24 k-points, bands at 5 k-points, spin-polarised): 63 s on 16 vCPUs (AMD EPYC).", "r²SCAN+U single point with independent-particle optics, 2 runs (24 atoms, 120 k-points, spin-polarised): 72 s (1 k-point for the optics, 41 empty bands) and 16 min (80 empty bands) on 16 vCPUs (AMD EPYC).", "Together these used 4.8 vCPU-hours."]}}